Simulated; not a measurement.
{"property": "binding of a point defect to a dislocation", "host": "ZnS", "host_structure": "zinc-blende", "dislocation": "30° Shockley partial", "burgers_vector": "1/6⟨112⟩, 2.20 Å long", "line": "⟨110⟩", "glide_plane": "{111}", "core": "Zn core", "form": "glide set, unreconstructed", "defect": "As in place of S", "series": ["Substitutes for S, and its vacancy, at the 30° Shockley partial (Zn core) in ZnS, by defect", "As in place of S at the dislocations of ZnS, by dislocation"], "definition": "The defect's energy in the perfect crystal less that at its best place found at the core, each over the same cell without it, so that a positive value means attraction. The defect is defined by the atoms added and removed, and may take any shape. The main value has the Fermi level at the middle of each method's own gap, and on each side the charge that HSE06 makes stable there, among those found. The cores' own bands keep their filling.", "cell": "A periodic cell of 576 atoms, 15.2 Å long along the line, has two straight dislocations of opposite sign, joined by a ribbon of intrinsic stacking fault. Each lies 18 Å from the nearest other, and the cell was strained to cancel its mean stress, except along the line. The two cores are chemically unlike, and can carry opposite charges, which shifts each one's electrostatic potential. One dislocation takes the defect.", "method": "Plane-wave PAW DFT in our DFT code, at 0 K, with no vibrations or spin–orbit coupling. Every run has a cutoff of 330 eV (the middle of its fade, and below the program's default for many elements) and Gaussian smearing of 0.01 eV. r²SCAN relaxed the structures, at its own lattice. The values in HSE06 and a dielectric-dependent r²SCAN hybrid (18.4% exact exchange, which is 1/ε∞ in r²SCAN) are single points on those. Each supercell's energy follows our DFT code's search for lower electronic states, magnetic ones included. The reference is a perfect supercell of 576 atoms with the same length along the line. Forces are under 0.02 eV/Å, at the k-point (¼, ¼, ¼). Charged cells have Kumagai and Oba's correction, with r²SCAN's static permittivity (a mean of 8.5), and the two cells are aligned by the potential at the atoms farthest from the cores. A charge counts only where our own test finds its carriers bound to the defect, and not spread through the cell or along a core. A carrier that only a hybrid's own relaxation would trap is missed.", "search": "At the core the learned potential PET-MAD made 57 relaxations, from unlike sites and from random leaps. At each charge of the main search another learned potential relaxed 35 starts. DFT relaxed 10 structures: the lowest of those and some sites picked for their strain or bonding, and at other charges its own lowest and some with a bond opened. The perfect crystal was searched likewise, with 14 in DFT. At the charge +1 in the perfect crystal, r²SCAN's lowest state is a triplet, but the energy in HSE06 is that of another structure (3 Zn + 1 S at 2.38–2.42 Å), which in r²SCAN has no net spin and lies 0.20 eV higher.", "known_errors": "This kind of calculation missed its small check against measurements. In Si, r²SCAN binds neutral O 44% and neutral B 90% more strongly than measured, and neutral Au 53% more weakly, though measurements average over sites. A weaker check of sites, mostly against images of nitride alloys, passed with 9 of 10: in eight cases in GaN, AlN and diamond (four from one experiment) r²SCAN puts the solute on the observed side of the core, as its size alone would, and in GaN it picks the dislocation that gathers more Al, but not the one that gathers more Mg. Binding energies in other hosts, and the charge levels, are unchecked. In 15 repeats, a cell with 1.8 times the atoms changed r²SCAN's binding by 0.025 eV (3%) on average, and by up to 0.08 eV (20%) for a charged dopant in GaAs. In 5, a longer line changed it by 0.016 eV (1%) on average. In 29 random cases, two searches from different seeds, one twice as wide and neither with exchanges of atoms, gave main values within 0.05 eV in 25. For a vacancy and an interstitial in SiC they differed by 0.6 and 0.7 eV (19 and 66%). In 6 cases the energy at some charge differed by over 0.1 eV, so the other charges and the levels are less sure. On 67 bindings in 14 semiconductors, r²SCAN in VASP differed by 0.024 eV (2%) on average, and at most by 0.18 eV (43%), for Cu in InP. That leaves out five in which VASP ended in another spin state, and those in which it gave no value. In 58 tests of r²SCAN, PBEsol and RPBE on small cells, these settings gave forces within 0.5% of those at 600 eV with the default cores.", "doubts": ["A charged defect's binding here includes the electrostatic potential of a charged line, which depends on the distance to the other core, and in a real crystal on its screening."], "charge": {"at_the_core": -1, "in_the_perfect_crystal": -1}, "binding_energy_eV": {"r²SCAN": 0.92, "HSE06": 1.01, "dielectric-dependent r²SCAN hybrid": 0.98}, "agreement": "All find attraction. They span 0.09 eV, or 9% of their mean size.", "by_charge": {"+3": {"r²SCAN at the core": "not calculated", "r²SCAN in the perfect crystal": "leaves holes in a band"}, "+2": {"r²SCAN at the core": "not calculated", "r²SCAN in the perfect crystal": "1 S + 3 Zn at 2.33–2.64 Å, 1.0 μB, and metastable, as freeing carriers to a band gains 0.44 eV"}, "+1": {"r²SCAN at the core": "changes the other dislocation's bonds, probably by passing carriers to it", "r²SCAN in the perfect crystal": "4 Zn at 2.40–2.54 Å, 2.0 μB"}, "0": {"r²SCAN at the core": "leaves holes in a band", "r²SCAN in the perfect crystal": "4 Zn at 2.37–2.46 Å, 1.0 μB"}, "−1": {"r²SCAN at the core": "5 Zn at 2.31–2.88 Å, 0.0 μB", "r²SCAN in the perfect crystal": "4 Zn at 2.33 Å, 0.0 μB", "binding_eV": {"r²SCAN": 0.92, "HSE06": 1.01}}}, "charge_levels": {"about": "Transitions between the charges that count, in eV above the perfect crystal's valence edge, so with no shallow, hydrogen-like ones. HSE06 has only the charges that r²SCAN makes stable, or nearly so, in or near its gap, at the core or in the crystal. The core's are given only within the window in which the clean core stays neutral, as judged by the clean array's bands and by opening or forming a bond to trap two carriers, with like trials of one.", "r²SCAN": {"crystal's_gap": 2.71, "in_the_perfect_crystal": {"+1/0": 0.08, "0/−1": 0.66}, "window": [0.99, 1.88], "at_the_core": "none found", "binding_eV_with_the_Fermi_level_at_the_window's_ends": [0.92, 0.92]}, "HSE06": {"crystal's_gap": 3.38, "in_the_perfect_crystal": {"+2/+1": 0.14, "+1/0": 0.53, "0/−1": 1.05}, "window": [1.05, 2.42], "at_the_core": "none found", "binding_eV_with_the_Fermi_level_at_the_window's_ends": [1.0, 1.01]}}, "by_place": {"about": "r²SCAN's binding at each unlike place that it relaxed, with the charge −1 there and in the perfect crystal.", "columns": ["x from the core's middle (Å)", "y", "the clean site's volume (% over the crystal's)", "nearest atoms", "binding (eV)"], "rows": [[1.8, -0.9, 3.5, "5 Zn at 2.31–2.88 Å", 0.92], [-1.7, -0.8, 2.4, "5 Zn at 2.31–2.84 Å", 0.91], [-0.4, -3.9, 3.9, "4 Zn at 2.33–2.37 Å", 0.63], [0.1, 2.4, -1.8, "4 Zn at 2.29–2.35 Å", 0.55], [-8.8, 8.4, 0.1, "4 Zn at 2.33–2.34 Å", 0.0, "between the dislocations"]]}, "structures_in_r²SCAN": {"about": "Of the main states. Atoms are given in Å from the guest, with z along the line, and at the core y normal to {111}. The crystal's nearest neighbours are 2.33 Å apart. A Löwdin charge depends on its basis, and suits only a comparison of the two places.", "clean_core": {"period_ang": 3.81, "in_7.62_ang_of_line": {"rings_of_3_4_5_or_7_atoms": {}, "atoms_without_their_four_usual_neighbours": {"Zn bonded to 3 S": 2}}, "shortest_and_longest_bonds_ang": {"Zn–S": [2.24, 2.41]}, "least_and_greatest_bond_angle_deg": [95, 126]}, "at_the_core": {"ang_from_the_core's_middle": 2.0, "side": "away from the extra half-plane (stretched)", "clean_site's_Voronoi_volume_percent_over_the_crystal's": 3.5, "clean_site's_neighbours": {"Zn": 4}, "electron's_potential_energy_at_the_clean_site_over_the_far_atoms'_eV": -0.74, "nearest_atoms": "5 Zn at 2.31–2.88 Å", "ang_off_its_site": 0.33, "host_atoms_that_moved_over_0.3_bonds": 1, "Lowdin_charge_e": -1.48, "moment_added_to_the_cell_muB": 0.0, "charge_correction_eV": 0.09, "atoms": ["As 0.00 0.00 0.00", "Zn -1.88 1.10 0.78", "Zn 1.44 0.83 -1.72", "Zn -0.07 -2.39 -0.06", "Zn 1.22 0.83 2.00", "Zn -1.46 0.87 -2.32", "S 0.20 -0.03 -3.66", "S 1.54 3.16 -1.36", "S 1.08 -3.15 1.87", "S -1.78 3.34 0.89", "S 1.11 -3.19 -1.93", "S -2.31 -3.14 -0.31", "S 3.54 -0.06 -1.70", "S -3.75 0.00 1.36", "S 3.40 -0.03 2.11", "S 0.18 -0.01 4.03", "Zn 0.46 3.97 0.57"]}, "in_the_perfect_crystal": {"nearest_atoms": "4 Zn at 2.33 Å", "ang_off_its_site": 0.0, "host_atoms_that_moved_over_0.3_bonds": 0, "Lowdin_charge_e": -1.52, "moment_added_to_the_cell_muB": 0.0, "charge_correction_eV": 0.09, "atoms": ["As 0.00 0.00 0.00", "Zn -1.10 0.78 1.90", "Zn -1.10 0.78 -1.90", "Zn 2.20 0.78 0.00", "Zn 0.00 -2.33 0.00", "S -0.01 0.00 3.85", "S -0.01 0.00 -3.85", "S -2.22 -3.16 0.00", "S 2.24 3.15 0.00", "S -3.34 0.01 1.93", "S -3.34 0.01 -1.93", "S 3.35 0.00 1.92", "S 3.35 0.00 -1.92", "S -1.12 3.15 1.93", "S -1.12 3.15 -1.93", "S 1.11 -3.16 1.92", "S 1.11 -3.16 -1.92"]}}, "run_times": ["r²SCAN relaxation of the host alone in the dipole's cell, with a search for lower electronic states, in our DFT code (576 atoms): 43 s on one H100.", "a search of a defect's sites and shapes, with the learned potential PET-MAD, 2 runs (576 atoms): 222 to 269 s each on 16 vCPUs (AMD EPYC 9755).", "r²SCAN relaxation of the defect in the dipole's cell, with a search for lower electronic states, in our DFT code, 10 runs (576 atoms): 41 to 539 s each on one H100.", "relaxations with a learned potential, and not DFT, 8 runs (576 atoms): 2 to 9 s each on one shared H100.", "r²SCAN relaxation of the host after the guest has left, in the dipole's cell, with a search for lower electronic states, in our DFT code, 3 runs (576 atoms): 45 to 63 s each on one H100.", "HSE06 single point of the defect in the dipole's cell, with a search for lower electronic states, in our DFT code (576 atoms): 115 s on one H100.", "HSE06 single point of the host alone in the dipole's cell, with a search for lower electronic states, in our DFT code (576 atoms): 93 s on one H100.", "r²SCAN relaxation of carriers that the clean core traps, in the dipole's cell, with a search for lower electronic states, in our DFT code, 6 runs (576 atoms): 62 to 359 s each on one H100.", "HSE06 single point of carriers that the clean core traps, in the dipole's cell, with a search for lower electronic states, in our DFT code, 3 runs (576 atoms): 88 to 90 s each on one H100.", "dielectric-dependent r²SCAN hybrid single point of the defect in the dipole's cell, with a search for lower electronic states, in our DFT code (576 atoms): 153 s on one H100.", "dielectric-dependent r²SCAN hybrid single point of the host alone in the dipole's cell, with a search for lower electronic states, in our DFT code (576 atoms): 127 s on one H100.", "r²SCAN relaxation of the host alone in the perfect supercell, with a search for lower electronic states, in our DFT code (576 atoms): 36 s on one H100.", "r²SCAN relaxation of the defect in the perfect supercell, with a search for lower electronic states, in our DFT code, 14 runs (576 atoms): 44 to 902 s each on one H100.", "HSE06 single point of the defect in the perfect supercell, with a search for lower electronic states, in our DFT code, 5 runs (576 atoms): 101 to 129 s each on one H100.", "HSE06 single point of the host alone in the perfect supercell, with a search for lower electronic states, in our DFT code (576 atoms): 92 s on one H100.", "dielectric-dependent r²SCAN hybrid single point of the defect in the perfect supercell, with a search for lower electronic states, in our DFT code (576 atoms): 144 s on one H100.", "dielectric-dependent r²SCAN hybrid single point of the host alone in the perfect supercell, with a search for lower electronic states, in our DFT code (576 atoms): 130 s on one H100."]}